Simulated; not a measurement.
{"series": "the step X–H → H in one of that atom's back bonds, in a cell of charge −1 (X is the site's own atom), at the dangling bonds in a stack of GeO₂ on Ge(001)", "what_changes": "the site", "about": "These values are gathered from the members' own records, and the series may have further members that aren't given here. A pair of members is compared in the methods that have both. The methods disagree on it if two put it in opposite orders, each by more than any stated margin, and it's otherwise too close to tell if one is within that margin. Signs are counted likewise. A percentage is null where the mean size is within the margin. Agreement between methods doesn't show that they're right.", "quantities": [{"quantity": "the reverse barrier, in eV", "methods_and_checks": ["Plane-wave PAW DFT, with waves that fade out about a cutoff of 510 eV and end at 561, the one k-point (¼, ¼, ¼) and 0.01 eV of Gaussian smearing. A learned potential proposed each route, and r²SCAN and HSE06 each relaxed its ends and its elastic band, unless a member's note says otherwise. The other hybrids are single points on HSE06's path, and the other functionals on r²SCAN's. Each member has its own lowest route, so the partner atoms can differ, as well as what the series changes. A route has a start and an end. Each is this route's own local minimum, with the reactants or the products side by side, and their lowest form can lie well under it. Against 10 measured activation energies of H₂'s reaction with dangling bonds and of the H's loss, with zero-point terms, HSE06 was 0.35 eV off on average (16% of their size). That missed our marks, but beat predicting no change between like cases. The others' mean misses were: HISS 0.36 eV (17%), r²SCAN 0.39 eV (18%). At the Si and Ge of a channel, its barriers counted from H₂ in the gas were on average 0.33 eV too low (21%), and its energies to free an H atom 0.48 eV too high (18%). Some of the measured barriers count from H₂ dissolved in the oxide, which could move that first error by 0.1 eV (6%) either way. Those are all in Si, SiGe, SiC or SiO₂, and no other material's, passivant's or step's energy was checked. For GeO₂ on Ge(001), the HSE06 barrier for holes from Ge into amorphous GeO₂, as a mean over its interfaces, is 0.64 eV (16%) under the median of 3 laboratories' measurements, which span 0.9 eV. "], "members": [{"member": "a dangling bond on Ge, backed by three Ge, at H102, 1.5 Å into the Ge from interface 2, Ge(001) under GeO₂", "HSE06": 0.34, "HISS": 0.28, "r²SCAN": 0.37}, {"member": "a dangling bond on Ge, backed by two Ge and one O, at H99, 0.9 Å into the Ge from interface 1, Ge(001) under GeO₂", "note": "The hybrids' values are single points on r²SCAN's path. In HSE06, HISS and r²SCAN throughout the step a carrier stays in the stack's own bands, or on atoms further from the site, so the reacting atoms have another charge than the cell's, and the energies have no correction.", "HSE06": 0.61, "HISS": 0.7, "r²SCAN": 0.58}], "agreement": {"margin": 0.05, "all methods": {"on_each_member's_sign": {"agree": 2, "disagree": 0}, "on_each_pair's_order": {"agree": 1, "disagree": 0}}, "HISS against HSE06": {"on_each_member's_sign": {"agree": 2, "disagree": 0}, "on_each_pair's_order": {"agree": 1, "disagree": 0}, "mean_difference": 0.015, "mean_absolute_difference_as_percent_of_the_mean_size": 15.8, "mean_absolute_difference_in_changes_between_members_as_percent_of_their_mean_size": 55.6}, "r²SCAN against HSE06": {"on_each_member's_sign": {"agree": 2, "disagree": 0}, "on_each_pair's_order": {"agree": 1, "disagree": 0}, "mean_difference": 0.0, "mean_absolute_difference_as_percent_of_the_mean_size": 6.3, "mean_absolute_difference_in_changes_between_members_as_percent_of_their_mean_size": 22.2}}}]}